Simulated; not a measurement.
{"formula": "Ti2Ni2Pt", "space_group": "P4/mbm", "property": "relaxed structure and formation energy", "method": {"name": "r²SCAN", "program": "dft", "known_error": "On alloys and other crystals with few anions or none in our tests, it missed measured formation enthalpies by 0.05 eV per atom and volumes by 1.5% on average. Its competing phases and elements may have used any of our builds. Put on one zero, their energies agreed within 0.13 meV per atom in nine of ten, but about one magnetic run in fifty ended in another state."}, "notes": ["A learned potential took the relaxation's first steps, and DFT finished it. No distortion of lower symmetry was looked for, except any that an order of spins or orbitals brings, so the crystal may be unstable against one.", "The values with spin–orbit coupling rest on a further run, with no atom moved. All the others leave it out.", "The hull is built from a list of measured and predicted phases of these elements, in the same method. Most of those were relaxed by a learned potential and then loosely by DFT, which in a few left the potential's cell as it was.", "In our tests the cohesive energies of 22 transition metals missed by 0.4 eV per atom on average, and a compound carries its elements' errors in proportion.", "The states at the Fermi level are averaged over about 0.1 eV.", "The formation energy is relative to ω-Ti (lower in r²SCAN than its usual form), ferromagnetic fcc Ni and fcc Pt.", "Our list of phases has no other structure of this formula, so none was compared."], "values": {"formation_energy_eV_per_atom": -0.662, "energy_above_hull_meV_per_atom": 18, "cohesive_energy_eV_per_atom": 5.53, "band_gap_eV": 0.0, "states_at_fermi_level_per_eV_per_atom": 0.56, "unenhanced_sommerfeld_coefficient_mJ_per_K2_per_mol_of_atoms": 1.32, "density_g_per_cm3": 10.13, "volume_Å3_per_atom": 13.38, "magnetic_order": "none", "formation_energy_with_spin_orbit_eV_per_atom": -0.659, "band_gap_with_spin_orbit_eV": 0.0, "states_at_fermi_level_with_spin_orbit_per_eV_per_atom": 0.57, "dimensions_of_bonding": 3, "is_polar": false, "nearest_neighbours_Å": {"Ti–Ni": 2.4, "Ni–Pt": 2.68}, "neighbours": {"Ti": "6 Ni (2 at 2.40 and 4 at 2.53 Å), 4 Pt at 2.90 Å and 2 Ti at 2.91 Å", "Ni": "6 Ti (2 at 2.40 and 4 at 2.53 Å), 3 Ni (1 at 2.41 and 2 at 2.91 Å) and 2 Pt at 2.68 Å", "Pt": "4 Ni at 2.68 Å, 8 Ti at 2.90 Å and 2 Pt at 2.91 Å"}, "lowest_mixture_of_other_formulas": [{"formula": "TiNi3", "space_group": "P6_3/mmc", "share_of_atoms": 0.533, "formation_energy_eV_per_atom": -0.465, "structure_is_from": "the Materials Project"}, {"formula": "Ti5Pt3", "space_group": "P-4m2", "share_of_atoms": 0.267, "formation_energy_eV_per_atom": -0.866, "structure_is_by_analogy": true}, {"formula": "TiPt", "space_group": "P2_1/m", "share_of_atoms": 0.2, "formation_energy_eV_per_atom": -1.005, "structure_is_by_analogy": true}], "energy_above_that_mixture_meV_per_atom": 18}, "structure": {"cell": {"a": 6.779, "c": 2.911}, "sites": [["Ti", "4g", 0.1749, 0.6749, 0], ["Ni", "4h", 0.3746, 0.8746, 0.5], ["Pt", "2b", 0, 0, 0.5]], "relaxed_in": "r²SCAN", "before_relaxation": {"source": "a calculated one from the Alexandria database", "space_group": "P4/mbm", "cell": {"a": 6.839, "c": 2.934}, "sites": [["Ti", "4g", 0.1746, 0.6746, 0], ["Ni", "4h", 0.3744, 0.8744, 0.5], ["Pt", "2b", 0, 0, 0.5]]}}, "notes_on_the_results": {"notes": ["No lower state came from starting with parallel or opposed spins."]}, "run_times": {"relaxation_and_ground_state": ["The learned potential PET-OMat, first guess at the structure, which DFT may not use (10 atoms): 12 s on 4 vCPUs (AMD EPYC).", "r²SCAN single point, 11 runs: from 8 s (10 atoms, 252 k-points, light settings) to 33 s (10 atoms, 252 k-points, spin-polarised, light settings) on 4 vCPUs (AMD EPYC), summing to 3.4 min.", "r²SCAN single point (20 atoms, 128 k-points, spin-polarised, light settings): 16 s on 16 vCPUs (AMD EPYC).", "r²SCAN relaxation (10 atoms, 288 k-points, 6 steps): 21 s on 4 vCPUs (AMD EPYC).", "r²SCAN single point with band energies (10 atoms, 350 k-points, bands at 178 k-points): 9 s on 16 vCPUs (AMD EPYC).", "r²SCAN single point with density of states (10 atoms, 162 k-points, 1,296-point k-mesh for the density of states): 19 s on 4 vCPUs (AMD EPYC).", "r²SCAN+SOC single point with density of states (10 atoms, 162 k-points, 1,296-point k-mesh for the density of states): 19 s on 16 vCPUs (AMD EPYC).", "Together these used 29 vCPU-minutes."]}}